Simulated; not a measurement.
{"formula": "Mg2GeO4", "space_group": "Imma", "property": "doping limits", "method": {"name": "r²SCAN supercells of the charged native defects, at one k-point, corrected for their size, and set against HSE06's band edges", "program": "VASP 6.6.1, with our DFT code for the band edges and the permittivity, and pydefect 0.10.1 for the correction", "known_error": "Where two crystals' limits differed by 0.75 eV or more, the one with the lower value had reached the higher measured carrier density in 26 of 26 p-type pairs, mostly against three oxides, and 36 of 47 n-type ones, and in wide gaps the limits can be too hopeful by 0.7 eV or more."}, "notes": ["The limits are from vacancies of Mg, Ge and O; interstitial Mg, Ge and O; the antisites O on Mg, O on Ge, Mg on O, Ge on O, Ge on Mg and Mg on Ge. Net charges are in brackets, with any spin. With its electrons paired, each is taken at its usual charges, or, if it has none, at growing charges of both signs, up to one that is too great for it, and beyond 4 only as far as its ions' full charges lead. Unpaired electrons are tried where one of those states has a level for them. A listed state needn't be the defect's stable one anywhere in the gap, and at a high charge may include carriers that the host traps beside it. The supercell has 84 atoms, and its images lie 10.2 Å apart. There, at one mean-value k-point, away from Γ, VASP relaxed 106 defect structures with PBEsol, and then, with r²SCAN, each defect's best at each charge that it held. A relaxation stops, often at its first step in the second functional, once it is predicted to gain under 4 meV more in the first or 8 meV in the second, and that gain is counted. One that runs out of steps may have up to 50 meV left. The size correction (after Kumagai and Oba) uses a static permittivity of 7.1 to 12.8 by axis.", "A limit is the Fermi level at which the first of these native defects costs nothing, and says nothing of whether a dopant dissolves or is shallow.", "The remaining notes are on the crystal's structure and ground state.", "The gap in r²SCAN is typically 20 to 30% too narrow, by our tests."], "caution": "Some of these results are doubtful; see the notes after them.", "values": {"host_band_gap_eV": 4.93, "p_type_limit_above_valence_band_eV": 2.09, "n_type_limit_below_conduction_band_eV": 0.45, "growth_for_these_limits": "the best for each doping"}, "structure": {"cell": {"a": 5.891, "b": 5.871, "c": 8.355}, "sites": [["Mg", "4c", 0.25, 0.25, 0.25], ["Mg", "4e", 0, 0.25, 0.6396], ["Ge", "4a", 0, 0, 0], ["O", "8h", 0, 0.0141, 0.2208], ["O", "8i", 0.2221, 0.25, 0.0007]], "relaxed_in": "r²SCAN", "starting_structure": "a guess, made by putting other elements into another crystal's structure, and relaxing or resizing it with learned potentials"}, "ground_state": {"method": "r²SCAN", "program": "our DFT code", "energy_above_hull_meV_per_atom": 52, "magnetic_order": "none"}, "notes_on_the_results": {"notes": ["Aligned by the mean electrostatic potential, HSE06's valence-band top lies 0.87 eV below r²SCAN's, and its conduction-band bottom 0.27 eV above r²SCAN's, whose gap is 3.78 eV with the supercell's settings. The chemical potentials are bounded by the crystal's competing phases, calculated in our DFT code with r²SCAN at 0 K, and by O₂ at 1000 K and 1 bar, with free energies from CODATA and the NIST-JANAF tables. Any lower form of its own formula is ignored. These energies put the crystal 34 meV per atom above its competing phases of other formulas, so it is taken as level with them, which narrows the chemical potentials' range or fixes them.", "p-type limit: 2.09 eV, counted from the valence-band top into the gap. With the Fermi level there, Ge on Mg (2+) costs nothing. This is with chemical potentials, counted from the elements at 0 K, of −4.99 eV for Mg, −3.46 eV for Ge and −1.10 eV for O, in equilibrium with O₂ gas at 1000 K and 1 bar, solid MgGeO₃ from the Materials Project and solid Mg₁₄Ge₅O₂₄ from the Materials Project.", "In that growth, with the Fermi level at the valence-band top, the formation energies, in the order in which the donors would pin it, are −4.18 eV for Ge on Mg (2+), −1.57 eV for the O vacancy (2+), −3.00 eV for Mg on O (4+), −2.71 eV for interstitial Ge (4+), −2.98 eV for Ge on O (6+), −1.84 eV for Ge on O (5+, spin 1/2), −0.98 eV for Mg on O (3+, spin 1/2), −0.68 eV for Ge on O (4+), −0.09 eV for interstitial Mg (2+), 0.07 eV for interstitial Ge (3+, spin 1/2), 2.00 eV for Ge on O (3+, spin 1/2), 1.43 eV for Mg on O (2+), 0.74 eV for Ge on Mg (+, spin 1/2), 3.21 eV for O on Mg (4+), 2.09 eV for interstitial Ge (2+), 3.21 eV for O on Mg (3+, spin 1/2), 1.51 eV for the O vacancy (+, spin 1/2), 3.59 eV for O on Mg (2+), 4.47 eV for Ge on O (2+), 4.17 eV for O on Mg (+, spin 1/2), 5.41 eV for Mg on O (+, spin 1/2), 7.79 eV for O on Ge (+, spin 1/2) and 7.82 eV for Ge on O (+, spin 1/2). Ge on Mg (2+) has 6 O at 1.89 to 1.95 Å, where Mg had 6 O at 2.04 to 2.09 Å.", "n-type limit: 0.45 eV, counted from the conduction-band bottom into the gap. With the Fermi level there, Mg on Ge (2−) costs nothing. This is with chemical potentials, counted from the elements at 0 K, of −3.26 eV for Mg, 0.00 eV for Ge and −2.83 eV for O, in equilibrium with elemental Ge, solid MgGeO₃ from the Materials Project and solid Mg₁₄Ge₅O₂₄ from the Materials Project.", "In that growth, with the Fermi level at the conduction-band bottom, the formation energies, in the order in which the acceptors would pin it, are −0.89 eV for Mg on Ge (2−), −0.63 eV for the Mg vacancy (2−), 1.91 eV for the Ge vacancy (4−), 3.21 eV for O on Mg (4−), 1.65 eV for interstitial O (2−), 6.82 eV for O on Ge (6−), 6.30 eV for O on Ge (5−, spin 1/2), 5.62 eV for O on Ge (4−), 4.38 eV for O on Mg (3−, spin 1/2), 2.10 eV for Mg on Ge (−, spin 1/2), 4.32 eV for O on Mg (2−), 6.64 eV for O on Ge (3−, spin 1/2), 6.13 eV for Ge on O (2−), 3.39 eV for interstitial O (−, spin 1/2), 3.52 eV for the Mg vacancy (−, spin 1/2), 8.44 eV for O on Ge (2−), 9.01 eV for Mg on O (2−), 5.31 eV for Ge on O (−, spin 1/2), 6.71 eV for O on Mg (−, spin 1/2), 8.69 eV for Mg on O (−, spin 1/2) and 10.62 eV for O on Ge (−, spin 1/2). Where a defect costs more at a greater charge, by these energies it never takes that charge with the Fermi level in the gap. For the Ge vacancy (3−) there is only a rough estimate from PBEsol, by which it would pin the Fermi level later. Mg on Ge (2−) has 6 O at 2.00 to 2.12 Å, where Ge had 6 O at 1.85 to 1.97 Å.", "HSE06 often falls short in a gap this wide. DD-RSH-CAM, a hybrid whose exact exchange follows the crystal's screening in r²SCAN, puts the band edges 6.9 eV apart, by our DFT code and without spin–orbit coupling. In oxides that is often 0.5 eV or more too wide. With its edges in place of HSE06's, the same defects would give a p-type limit of 3.57 eV and an n-type limit of 0.95 eV. In our tests on four oxides and nitrides, published n-type limits lay within about 0.2 eV of DD-RSH-CAM's, and three p-type ones between the two hybrids'.", "O on Ge (2+) is left out, since it doesn't hold that charge here, and takes electrons from the valence band or from distant atoms. Mg on O (4−), Mg on O (3−), Ge on O (4−) and Ge on O (3−) are left out, since each doesn't hold that charge here, and gives electrons to the conduction band or to distant atoms. Whether a defect holds a charge was tested only in PBEsol or r²SCAN, so a state that is left out might be held with the Fermi level between r²SCAN's band edge and HSE06's. A hole or an electron in a wide orbital that is made of a band's own states is taken to move with that band's edge from r²SCAN to HSE06. The formation energies above include that change, which is 0.27 eV for Ge on Mg (+, spin 1/2) and 0.87 eV for the Mg vacancy (−, spin 1/2).", "The remaining notes are on the crystal's structure and ground state.", "The crystal lies 52 meV per atom above another structure of this formula, a measured one (COD 9010486) in space group Fd-3m."]}, "run_times": {"this_property": ["Our DFT code, r²SCAN single point (14 atoms, 72 k-points): 4 s on 4 vCPUs (AMD EPYC).", "Our DFT code, HSE06 single point with band energies (14 atoms, 48 k-points, bands at 2 k-points): 36 s on 16 vCPUs (AMD EPYC).", "Our DFT code, r²SCAN single point with band energies (14 atoms, 5×5×5 k-mesh, bands at 4 k-points): 5 s on 4 vCPUs (AMD EPYC).", "Our DFT code, r²SCAN DFPT Γ-point phonons, permittivity and Born charges with their ground state (14 atoms, 72 k-points, further k-points of its own for the field's response): 20 s on 16 vCPUs (AMD EPYC).", "pydefect, finite-size charge corrections, 151 runs: 2 to 3 s each on 4 vCPUs, summing to 5.3 min.", "Our DFT code, r²SCAN DFPT permittivity and Born charges with their ground state (14 atoms, 72 k-points, further k-points of its own for the field's response): 11 s on 16 vCPUs (AMD EPYC).", "Our DFT code, RPA@r²SCAN dielectric matrix at one q-point with its ground state (14 atoms, 4 k-points, 1,297 empty bands, 150 eV screening cutoff): 10 s on 16 vCPUs (AMD EPYC).", "Our DFT code, DD-RSH-CAM single point (14 atoms, 48 k-points): 15 s on 16 vCPUs (AMD EPYC).", "Our DFT code, DD-RSH-CAM's screened stand-in single point with band energies (14 atoms, 48 k-points, bands at 2 k-points): 31 s on 16 vCPUs (Intel Xeon).", "Its runs, timed or not, include those on the perfect crystal, and any on an element, but not those behind its hull of competing phases."]}}